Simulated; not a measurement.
{"formula": "AgAuTeSe3", "space_group": "P2_1/m", "property": "point defect", "of": {"defect": "O on Se's site", "site": ["Se", "4f", 0.0628, 0.0102, 0.2923]}, "method": {"name": "r²SCAN+rVV10 supercell at one k-point, searched from several starting structures in PBEsol, corrected for its size, and set against HSE06's band edges", "program": "VASP 6.6.1, with our DFT code for the band edges and the permittivity, and pydefect 0.10.1 for the correction", "known_error": "This sort of defect wasn't checked systematically, but donors' levels deeper than 0.1 eV were 0.4 eV from measured ones on average, and anion vacancies' 0.6 eV; formation energies were 0.5 eV off for Schottky and Frenkel pairs, nearly all in halides, and a like calculation of neutral oxygen vacancies was 0.8 eV off; those tests had no host whose gap r²SCAN closes."}, "notes": ["O₂ is taken as no richer than at 1000 K and 1 bar, and all else is at 0 K.", "The remaining notes are on the crystal's structure and ground state.", "r²SCAN+rVV10 puts Cu's and Ag's filled d levels too high, so such a compound's gap is typically 0.6 to 1.1 eV too narrow, and can close."], "caution": "Some of these results are doubtful; see the notes after them.", "structure": {"cell": {"a": 4.437, "b": 7.856, "c": 8.646, "beta": 96.69}, "sites": [["Ag", "2e", 0.4893, 0.25, 0.6482], ["Au", "2a", 0, 0, 0], ["Te", "2e", 0.3828, 0.25, 0.9502], ["Se", "2e", 0.3977, 0.25, 0.35], ["Se", "4f", 0.0628, 0.0102, 0.2923]], "relaxed_in": "r²SCAN+rVV10", "starting_structure": "a calculated one, made by putting other elements into a structure from the Materials Project or the Crystallography Open Database and relaxing it with the learned potential PET-OMat"}, "values": {"host_band_gap_eV": 0.22, "stable_charges": [0], "transition_levels": [], "formation_energy_with_fermi_level_at_valence_band_top_eV": {"0": 1.68, "-2": 2.95}, "formation_energy_with_fermi_level_in_mid_gap_eV": 1.68, "growth_for_these_energies": {"favours_the_defect": "most", "chemical_potentials_from_elements_at_0_K_eV": {"O": -1.63, "Se": -0.05}, "in_equilibrium_with": ["the phases into which the crystal would decompose, in its place", "solid AgSe₂ (structure by analogy)", "solid Ag₂Se from the Materials Project", "solid AgAuSe₄ (structure by analogy)", "solid Au₃Te₆Se₄ from OQMD", "solid TeO₂ from the Materials Project"]}}, "ground_state": {"method": "r²SCAN+rVV10", "program": "our DFT code", "energy_above_hull_meV_per_atom": 36, "magnetic_order": "none"}, "notes_on_the_results": {"notes": ["Charges from +2 to −4 were calculated, in a supercell of 48 atoms whose images lie 11.6 Å apart. There, at one mean-value k-point, away from Γ, VASP relaxed 25 defect structures with PBEsol, and then, with r²SCAN+rVV10, the best at each charge that the defect held. A relaxation stops, often at its first step in the second functional, once it is predicted to gain under 4 meV more in the first or 8 meV in the second, and that gain is counted. One that runs out of steps may have up to 50 meV left. The size correction (after Kumagai and Oba) uses a static permittivity of 11 to 28 by axis, from our DFT code's perturbation theory with r²SCAN. That functional gives this crystal next to no gap, so the permittivity is a rough one, from a coarse k-mesh that avoids the points of high symmetry, and with the response to a field in HSE06. Of two sites it is on the one that is lowest at a charge of 0, by 0.09 eV in PBEsol. Its other charges were started only there, and on another site its levels may differ.", "Aligned by the mean electrostatic potential, HSE06's valence-band top lies 0.25 eV below r²SCAN+rVV10's, and its conduction-band bottom 0.08 eV above r²SCAN+rVV10's, whose bands overlap by 0.10 eV with the supercell's settings. Since its bands meet or nearly do, r²SCAN+rVV10's edges needn't be the same states as HSE06's, so whatever rests on them is rough. Spin–orbit coupling is left out, and may narrow that gap by up to a few tenths of an eV. Unless it is said below, a deep level stays put while those edges move, so its depth changes by that edge's shift.", "The defect is neutral at every Fermi level, with no level in the gap. No negative state was found to be stable in the gap (though the crossing (0/−2) lies only 0.41 eV inside the conduction band).", "At a charge of 0, it has 1 Se at 1.78 Å and 1 Au at 2.14 Å, where Se had 1 Se at 2.42 Å, 1 Au at 2.51 Å and 1 Ag at 2.86 Å (of which 1 Ag is now 3.19 Å away), and lies 0.6 Å off the site.", "These energies put the crystal 36 meV per atom above its competing phases of other formulas, so it is taken as level with them, which narrows the chemical potentials' range or fixes them.", "With the Fermi level at the valence-band top, the formation energy is 3.84 eV at a charge of −3. By these runs that charge is never stable, and in a larger cell the defect may not keep it.", "At a charge of −2, where it isn't stable, the last carriers may be the band's own, which only so small a cell holds near the defect. An electron that might trap itself beside it wasn't sought. Only the nearest neighbours are listed, so longer bonds may be left out."]}, "run_times": {"this_property": ["Our DFT code, r²SCAN single point, 2 runs (12 atoms): 9 s (45 k-points) and 44 s (300 k-points) on 4 vCPUs (Intel Xeon 6975P-C).", "Our DFT code, r²SCAN single point with band energies, 3 runs (12 atoms): from 22 s (160 k-points, bands at 10 k-points) to 40 s (160 k-points, bands at 248 k-points) on 4 vCPUs, summing to 85 s.", "Our DFT code, HSE06 single point with band energies (12 atoms, 54 k-points, bands at 7 k-points): 5.2 min on 16 vCPUs (Intel Xeon Platinum 8488C).", "Our DFT code, HSE06 single point (12 atoms, 54 k-points): 3.8 min on 16 vCPUs (AMD EPYC).", "Our DFT code, r²SCAN DFPT permittivity and Born charges with their ground state, stopped by an error (12 atoms, 45 k-points): 8.2 min on 16 vCPUs (Intel Xeon).", "Our DFT code, HSE06 DFPT permittivity and Born charges with their ground state (12 atoms, 45 k-points): 31 min on 32 vCPUs (AMD EPYC).", "Our DFT code, r²SCAN DFPT Γ-point phonons with their ground state (12 atoms, 45 k-points): 69 min on 4 vCPUs (Intel Xeon 6975P-C).", "pydefect, finite-size charge corrections, 24 runs: 2 to 4 s each on 4 vCPUs, summing to 54 s.", "Its runs, timed or not, include those on the perfect crystal, and any on an element, but not those behind its hull of competing phases."]}}